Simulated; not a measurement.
{"material": "amorphous SiO₂/largely crystalline HfO₂ with an oxide layer of 50% Dy and 50% Pr", "family": "dipole layers between amorphous silica and largely crystalline hafnia", "design": {"dopant": "Pr", "codopant": "Dy", "share": 50}, "added_cations_1e14_per_cm2": {"Dy": 3.63, "Pr": 3.63}, "method": "Learned potentials made this structure. NEP89 quenched the two films, and PET-MAD relaxed them, and then, with every mass set to 25 u, melted the middle of the stack at 5000 K, held it at 3200 K for 4.5 ps, cooled it to 1400 K in 9 ps and then to 100 K, and relaxed it. r²SCAN in our DFT code at 500 eV (PAW, Γ point, dipole correction) then relaxed it for up to 12 steps, towards 0.12 eV/Å. Atoms tagged 0 stayed where the potentials put them, and those tagged 2 moved as one body. The undoped stacks' and crystalline oxides' values were calculated beforehand in our DFT code, with the same PAW files. A threshold shift is the vacuum step of a blank, which is the same stack with a layer of HfO₂, less this stack's. The learned potential is poor for open 4f shells, so it melted Y in place of Dy, and only the DFT relaxation tells the two apart. There Dy is trivalent, with its 4f electrons held in the core, so their levels are left out of the gap. The learned potential is poor for open 4f shells, so it melted La in place of Pr, and only the DFT relaxation tells the two apart. There Pr is trivalent, with its 4f electrons held in the core, so their levels are left out of the gap.", "check_against_measurements": "This method missed its check: for six elements, differences between mean shifts were 0.32 V off, where 0.25 was allowed and predicting no change gives 0.44. That supports a large change's direction, and not its size. The other quantities are unchecked. Measured with Dy alone, in other stacks: about −0.25 V from a 1 nm cap, of which an unknown share reached the interface (Van Elshocht et al., Journal of Vacuum Science and Technology B 27, 209, 2009). No measured shift was compared for Pr.", "limits": "There is no silicon channel, gate metal or fixed charge, and the layer was put at the interface by hand. The potentials have no explicit long-range electrostatics. PET-MAD's energies favour large dipoles more than r²SCAN's do, so it probably exaggerates differences between layers. The slab's free faces can set its gap. The melt's height is fixed by an assumed volume for each oxide, which the added thickness mostly repeats.", "note": "This is one small glass. Its step scatters from glass to glass by 0.6 to 1.2 V, depending on the layer, so only the mean of many is a prediction. A state's shares are as our DFT code divides it among the atoms, and another division would give other shares.", "caution": "Some of these results are doubtful; see the notes after them.", "zero_of_the_shifts": "The blank only adds HfO₂ to HfO₂, which should shift nothing, yet its vacuum step lies 0.26 ± 0.05 V from that of the stack with no layer, for an unknown cause. So the zero of these shifts is unsure by about that much, and those from the blank were mostly more negative than the measured ones.", "threshold_shift_of_all_cells_V": {"mean": -0.549, "standard_error": 0.068, "cells": 128, "mean_from_the_stack_with_no_layer": -0.284}, "r2SCAN": {"vacuum_step_hafnia_less_silica_eV": -2.048, "slab_gap_eV": 3.387, "highest_filled_state_shares": {"O": 0.95, "Si": 0.0, "Hf": 0.01, "Pr": 0.02, "Dy": 0.02}, "lowest_empty_state_shares": {"O": 0.4, "Si": 0.0, "Hf": 0.6, "Pr": 0.0, "Dy": 0.0}, "threshold_shift_V": 0.547, "largest_force_left_eV_per_angstrom": 0.064, "dopants": {"Dy": {"effective_coordination_number": 4.81, "oxygen_bond_angstrom": 2.224, "share_of_its_oxygens_on_Si": 0.44, "share_of_its_oxygens_on_Hf": 0.44}, "Pr": {"effective_coordination_number": 5.58, "oxygen_bond_angstrom": 2.413, "share_of_its_oxygens_on_Si": 0.42, "share_of_its_oxygens_on_Hf": 0.53}}, "Si_O_Si_bridges": 42, "oxygens_on_one_Si": 13, "O_O_bonds": 0}, "structure_from_the_learned_potentials": {"cell_angstrom": [10.5, 10.5, 29.0], "elements": "O Si O O O O Si O O O Si O O O Si O O Si O Si O Si O O O Si O Si Si O Si Si O O O O Si O O O O O Si O O O O O Si Si Si Si O O O O O O O O Si O O Si Si Si O O Si O Si O O Hf O Hf Hf Hf Hf O Hf O Hf Hf O O Hf O Hf O Hf O Hf O O Hf O O O Hf O Hf O O O O O O O O O O Hf O O O O O O O O O O O Hf Hf Hf O Hf O O Hf O O O O Hf O Hf O Hf O O O O O O Pr Pr O O Pr Dy Dy O O O Pr O O Dy O O Dy", "tags": "01010000100110100100010101110100001000111101111011010101101111101001001111221122122112121211222211111221222112212122211112221221111212111222212111111111111111111111", "positions_angstrom": [[2.121, 7.28, 5.021], [7.154, 8.148, 9.487], [10.264, 1.556, 7.756], [6.432, 4.488, 10.772], [2.691, 8.242, 7.511], [8.355, 8.876, 6.576], [4.831, 10.38, 5.905], [0.05, 10.174, 5.796], [7.341, 9.346, 10.534], [6.27, 8.581, 8.144], [0.687, 0.964, 6.533], [3.265, 7.951, 12.422], [1.5, 2.335, 9.544], [10.127, 7.461, 5.392], [3.676, 6.418, 12.418], [0.096, 8.623, 7.808], [5.405, 4.219, 6.171], [5.541, 5.655, 10.045], [1.073, 3.748, 7.361], [0.381, 2.865, 8.516], [3.674, 9.359, 5.327], [9.902, 4.262, 10.99], [3.021, 3.514, 5.498], [8.648, 7.473, 9.231], [0.8, 4.905, 5.037], [7.179, 4.134, 12.205], [7.595, 5.535, 12.976], [2.528, 1.728, 10.633], [0.868, 6.426, 5.605], [6.465, 3.122, 13.186], [1.425, 3.586, 5.786], [3.498, 0.993, 8.128], [4.831, 1.484, 5.431], [4.603, 10.494, 7.497], [10.067, 5.812, 14.063], [6.742, 6.724, 6.414], [9.913, 8.779, 6.346], [4.023, 2.496, 7.73], [3.534, 0.841, 9.726], [3.171, 2.996, 11.439], [9.738, 8.464, 11.371], [9.806, 5.846, 10.983], [6.857, 8.356, 6.658], [2.513, 5.289, 12.776], [2.165, 2.805, 13.893], [9.888, 3.721, 9.456], [4.216, 5.84, 10.977], [1.055, 6.288, 7.224], [2.224, 3.721, 12.559], [9.918, 7.303, 10.274], [1.317, 7.613, 8.114], [8.459, 5.749, 14.332], [0.813, 2.128, 5.383], [8.17, 4.568, 15.421], [2.126, 0.716, 7.275], [2.598, 6.002, 15.5], [7.852, 9.658, 16.047], [6.137, 9.443, 5.662], [9.027, 0.519, 11.465], [0.962, 7.29, 9.664], [4.186, 5.644, 15.211], [0.683, 3.67, 11.866], [8.695, 3.529, 11.798], [5.452, 5.758, 6.784], [8.496, 9.538, 11.684], [3.242, 7.932, 5.993], [4.287, 6.706, 6.178], [6.31, 7.039, 10.266], [4.372, 2.923, 6.187], [5.309, 5.519, 8.391], [0.829, 5.985, 15.177], [2.163, 1.488, 19.099], [9.593, 4.332, 18.133], [0.63, 5.79, 18.609], [2.558, 3.376, 21.958], [4.308, 4.791, 22.444], [2.456, 3.14, 16.032], [9.311, 3.183, 19.778], [4.308, 10.038, 22.457], [6.062, 5.903, 22.163], [5.871, 8.742, 19.848], [9.557, 3.373, 21.962], [0.808, 4.788, 22.444], [2.555, 8.391, 19.884], [7.383, 1.937, 16.417], [2.558, 0.651, 22.161], [9.676, 8.487, 19.888], [4.307, 8.664, 23.929], [0.791, 0.298, 18.034], [7.804, 3.415, 23.916], [4.025, 0.649, 18.366], [3.94, 1.716, 16.688], [9.559, 2.122, 23.545], [2.557, 8.625, 21.974], [4.304, 3.419, 23.914], [0.809, 10.036, 22.457], [5.028, 0.29, 14.154], [0.917, 7.18, 20.092], [7.848, 4.534, 20.344], [6.131, 3.416, 19.836], [0.304, 0.048, 13.977], [7.81, 4.788, 22.447], [0.808, 6.223, 23.974], [7.783, 9.427, 20.25], [4.308, 0.98, 23.974], [6.055, 3.378, 21.96], [6.056, 8.626, 21.974], [9.806, 1.69, 18.448], [9.312, 6.791, 18.92], [0.809, 0.978, 23.975], [0.811, 3.417, 23.914], [9.618, 9.611, 18.291], [2.558, 7.37, 23.553], [4.254, 4.656, 20.239], [7.814, 6.222, 23.977], [9.558, 0.645, 22.166], [6.06, 0.651, 22.163], [2.593, 6.915, 18.214], [0.808, 4.252, 20.173], [7.565, 2.072, 19.584], [0.852, 9.764, 20.246], [9.559, 5.901, 22.159], [9.556, 8.622, 21.972], [4.308, 6.224, 23.973], [4.543, 6.016, 18.522], [7.807, 10.036, 22.459], [6.058, 2.126, 23.544], [0.363, 6.523, 16.726], [2.693, 3.275, 19.767], [4.54, 2.172, 19.583], [2.514, 4.207, 17.984], [2.559, 2.127, 23.543], [6.227, 7.228, 18.604], [2.557, 5.903, 22.158], [2.659, 9.559, 18.16], [3.669, 8.796, 15.469], [2.181, 8.08, 16.445], [7.808, 0.977, 23.979], [9.56, 7.369, 23.553], [0.808, 8.664, 23.929], [6.06, 7.372, 23.554], [4.288, 7.352, 20.086], [7.803, 8.663, 23.93], [0.816, 9.533, 16.438], [8.047, 7.1, 15.144], [5.75, 10.086, 18.287], [1.812, 0.781, 11.706], [2.7, 9.859, 13.576], [9.508, 2.836, 16.205], [4.689, 6.231, 13.757], [4.27, 4.017, 15.295], [6.123, 8.881, 14.746], [9.636, 8.951, 14.905], [5.696, 2.181, 14.994], [4.971, 6.326, 16.454], [5.962, 4.549, 18.23], [4.182, 9.892, 20.332], [7.77, 5.98, 17.369], [1.08, 7.641, 14.688], [0.815, 4.321, 15.593], [7.8, 0.352, 17.902], [1.142, 1.736, 16.54], [8.023, 9.212, 13.196], [10.427, 1.494, 12.552]]}, "structure_after_r2SCAN": {"cell_angstrom": [10.5, 10.5, 29.0], "elements": "O Si O O O O Si O O O Si O O O Si O O Si O Si O Si O O O Si O Si Si O Si Si O O O O Si O O O O O Si O O O O O Si Si Si Si O O O O O O O O Si O O Si Si Si O O Si O Si O O Hf O Hf Hf Hf Hf O Hf O Hf Hf O O Hf O Hf O Hf O Hf O O Hf O O O Hf O Hf O O O O O O O O O O Hf O O O O O O O O O O O Hf Hf Hf O Hf O O Hf O O O O Hf O Hf O Hf O O O O O O Pr Pr O O Pr Dy Dy O O O Pr O O Dy O O Dy", "tags": "01010000100110100100010101110100001000111101111011010101101111101001001111221122122112121211222211111221222112212122211112221221111212111222212111111111111111111111", "positions_angstrom": [[2.121, 7.28, 5.021], [7.122, 8.136, 9.472], [10.264, 1.556, 7.756], [6.34, 4.396, 10.62], [2.691, 8.242, 7.511], [8.355, 8.876, 6.576], [4.831, 10.38, 5.905], [0.05, 10.174, 5.796], [7.244, 9.378, 10.46], [6.27, 8.581, 8.144], [0.687, 0.964, 6.533], [3.114, 8.001, 12.209], [1.502, 2.381, 9.535], [10.127, 7.461, 5.392], [3.544, 6.482, 12.283], [0.096, 8.623, 7.808], [5.405, 4.219, 6.171], [5.51, 5.654, 10.01], [1.073, 3.748, 7.361], [0.381, 2.865, 8.516], [3.674, 9.359, 5.327], [9.808, 4.311, 10.91], [3.021, 3.514, 5.498], [8.624, 7.513, 9.183], [0.8, 4.905, 5.037], [7.051, 4.091, 12.061], [7.323, 5.55, 12.77], [2.502, 1.751, 10.62], [0.868, 6.426, 5.605], [6.334, 3.066, 13.02], [1.425, 3.586, 5.786], [3.498, 0.993, 8.128], [4.831, 1.484, 5.431], [4.603, 10.494, 7.497], [9.714, 6.037, 13.888], [6.742, 6.724, 6.414], [9.913, 8.779, 6.346], [4.023, 2.496, 7.73], [3.511, 0.853, 9.733], [3.126, 3.033, 11.422], [9.635, 8.514, 11.349], [9.714, 5.89, 10.928], [6.857, 8.356, 6.658], [2.387, 5.353, 12.653], [1.988, 2.863, 13.782], [9.835, 3.728, 9.398], [4.174, 5.86, 10.913], [1.055, 6.288, 7.224], [2.11, 3.781, 12.458], [9.869, 7.356, 10.247], [1.317, 7.613, 8.114], [8.116, 5.86, 14.142], [0.813, 2.128, 5.383], [7.828, 4.702, 15.238], [2.126, 0.716, 7.275], [2.295, 6.122, 15.346], [7.43, 9.664, 15.884], [6.137, 9.443, 5.662], [8.95, 0.585, 11.293], [0.929, 7.322, 9.671], [3.885, 5.764, 15.084], [0.596, 3.732, 11.762], [8.617, 3.562, 11.742], [5.452, 5.758, 6.784], [8.394, 9.625, 11.582], [3.242, 7.932, 5.993], [4.287, 6.706, 6.178], [6.329, 7.003, 10.275], [4.372, 2.923, 6.187], [5.309, 5.519, 8.391], [0.52, 6.115, 14.954], [1.719, 1.616, 18.907], [9.099, 4.514, 17.923], [0.148, 5.958, 18.397], [2.08, 3.498, 21.741], [3.831, 4.912, 22.227], [2.118, 3.249, 15.85], [8.844, 3.334, 19.558], [3.83, 10.159, 22.24], [5.585, 6.024, 21.946], [5.426, 8.896, 19.641], [9.079, 3.494, 21.745], [0.33, 4.909, 22.227], [2.1, 8.528, 19.68], [7.042, 1.999, 16.112], [2.08, 0.772, 21.944], [9.206, 8.651, 19.656], [3.829, 8.785, 23.712], [0.363, 0.439, 17.819], [7.326, 3.536, 23.699], [3.592, 0.781, 18.178], [3.566, 1.827, 16.495], [9.081, 2.243, 23.328], [2.08, 8.746, 21.757], [3.827, 3.54, 23.697], [0.331, 10.157, 22.24], [4.638, 0.358, 13.916], [0.436, 7.341, 19.867], [7.38, 4.666, 20.145], [5.677, 3.534, 19.624], [0.017, 0.061, 13.812], [7.332, 4.91, 22.23], [0.33, 6.344, 23.757], [7.327, 9.579, 20.057], [3.831, 1.101, 23.757], [5.577, 3.499, 21.743], [5.578, 8.747, 21.757], [9.387, 1.868, 18.233], [8.856, 6.992, 18.62], [0.331, 1.099, 23.758], [0.333, 3.538, 23.697], [9.171, 9.802, 18.092], [2.081, 7.49, 23.336], [3.795, 4.798, 20.036], [7.336, 6.343, 23.76], [9.08, 0.766, 21.949], [5.582, 0.772, 21.946], [2.178, 7.037, 18.05], [0.334, 4.412, 19.952], [7.11, 2.224, 19.31], [0.392, 9.908, 20.04], [9.082, 6.022, 21.942], [9.078, 8.743, 21.755], [3.83, 6.345, 23.756], [4.124, 6.161, 18.378], [7.329, 10.157, 22.242], [5.581, 2.247, 23.327], [0.017, 6.64, 16.489], [2.233, 3.405, 19.55], [4.076, 2.317, 19.384], [2.086, 4.328, 17.78], [2.081, 2.248, 23.326], [5.814, 7.354, 18.478], [2.079, 6.024, 21.941], [2.236, 9.695, 17.967], [3.366, 8.886, 15.36], [1.845, 8.2, 16.288], [7.331, 1.098, 23.762], [9.082, 7.49, 23.336], [0.331, 8.785, 23.712], [5.582, 7.493, 23.338], [3.837, 7.507, 19.913], [7.326, 8.784, 23.713], [0.413, 9.606, 16.287], [7.608, 7.192, 14.92], [5.315, 10.239, 18.097], [1.691, 0.844, 11.659], [2.363, 9.808, 13.403], [9.142, 3.019, 16.075], [4.489, 6.374, 13.677], [3.975, 4.143, 15.146], [5.78, 8.951, 14.476], [9.295, 9.003, 14.758], [5.331, 2.233, 14.742], [4.651, 6.469, 16.326], [5.535, 4.68, 18.038], [3.714, 10.035, 20.129], [7.273, 6.119, 17.125], [0.828, 7.773, 14.476], [0.488, 4.444, 15.29], [7.35, 0.479, 17.634], [0.747, 1.87, 16.334], [7.804, 9.351, 13.062], [10.274, 1.584, 12.452]]}, "notes_on_the_results": {"known_limit": "Where our DFT code holds a lanthanide's 4f shell in the core, it uses pslibrary's PAW files with an added f projector. That projector was set by agreement with VASP, so a repeat in VASP isn't wholly independent. "}, "run_times": ["melt and quench of 2 cells with the learned potential PET-MAD, 64 runs (164 atoms): 3,172 to 6,674 s each on 4 vCPUs (AMD EPYC, Intel Xeon).", "r²SCAN relaxation in our DFT code, 128 runs (164 atoms): 151 to 1,107 s each on 16 vCPUs (AMD EPYC, Intel Xeon).", "HSE06 single point in our DFT code, 4 runs (164 atoms): 592 to 872 s each on 16 vCPUs (AMD EPYC, Intel Xeon)."]}